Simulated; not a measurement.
{"formula": "CuInHfTe2Se", "space_group": "Cmcm", "property": "Bader charges", "method": {"name": "r²SCAN+rVV10, with Bader's analysis of the density", "program": "our DFT code", "known_error": "In our tests on over 100 crystals, our DFT code's and VASP's mean charges of an element differed by 0.01 e in the median, and by about 0.3 e at most, in perchlorates, where our DFT code's match a calculation with all the electrons."}, "notes": ["A Bader charge is not an oxidation state: in a salt it's usually smaller, and in an alloy it also counts how the atoms share the space.", "Our own script averages the atoms' charges, and gives any maximum of the density on a bond between two like atoms of a non-metal or metalloid to those atoms.", "The values leave out spin–orbit coupling.", "The remaining notes are on the crystal's structure and ground state.", "The ground state's two gaps alone don't show whether spin–orbit coupling has inverted the bands.", "r²SCAN+rVV10 puts Cu's and Ag's filled d levels too high, so such a compound's gap is typically 0.6 to 1.1 eV too narrow, and can close."], "values": {"mean_charges_e": {"Cu": 0.22, "In": 0.65, "Hf": 1.87, "Te": -0.86, "Se": -1.03}, "mean_basin_volumes_Å3": {"Cu": 14.1, "In": 25.8, "Hf": 14.4, "Te": 35.2, "Se": 26.3}}, "structure": {"cell": {"a": 3.976, "b": 14.861, "c": 10.218}, "sites": [["Cu", "4c", 0, 0.4693, 0.25], ["In", "4c", 0, 0.7329, 0.25], ["Hf", "4a", 0, 0, 0], ["Te", "8f", 0, 0.363, 0.0514], ["Se", "4c", 0, 0.0638, 0.25]], "relaxed_in": "r²SCAN+rVV10", "starting_structure": "a calculated one from the Open Quantum Materials Database"}, "ground_state": {"method": "r²SCAN+rVV10", "program": "our DFT code", "energy_above_hull_meV_per_atom": 87, "magnetic_order": "none"}, "run_times": {"this_property": ["Our DFT code, r²SCAN+rVV10 single point with Bader charges (12 atoms, 144 k-points): 49 s on 4 vCPUs (AMD EPYC)."]}}